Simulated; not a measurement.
{"material": "amorphous Ga₀.₈Zn₀.₂O₁.₄ on InP", "family": "amorphous insulators on silicon, germanium and other cubic channels", "design": {"channel": "InP", "host": "Ga", "guest": "Zn", "share": 0.2, "nitrogen": 0}, "what": "one cell of amorphous Ga₀.₈Zn₀.₂O₁.₄", "formula": "Ga44Zn11O77", "method": "Quenched from the melt with the learned potential PET-MAD, which also gave the vibrations, and relaxed with its cell in r²SCAN (our DFT code). The gap with vibrations is from one snapshot, so its difference from the gap at rest is noisy. A gap is at Γ. It passes over one filled level for every 20 anions, and up to as many empty ones that are spread over fewer than ten atoms. The optical permittivity is from r²SCAN in VASP.", "check_against_measurements": {"summary": "This method failed its check, against internal photoemission from one group on 12 channels and photoemission from seven groups on silicon. Between channels, a change in the insulator's conduction edge over the channel's valence edge was 0.68 eV off (root mean square), where 0.5 was allowed and predicting no change gives 0.70. A change of insulator was 0.69 eV off for electrons, against 0.64, and 0.87 for holes, against 0.92. Without silica, both were about twice as far off as predicting no change. Against internal photoemission, the conduction edges of insulators other than silica lay 0.5 eV too low on silicon, on average, and 0.5 eV too high on germanium. Barriers for holes were 0.7 eV too high on average, and Al₂O₃'s and HfO₂'s on silicon 0.9 to 2.3 eV too high. Nine of the alloy channels weren't compared, SiGe among them. The channel's gap, which the barrier for electrons subtracts, is unchecked, as are the density, the permittivity and the bonds.", "properties": {}}, "caveats": ["By our own rule, a cell is partly crystallised if its cations' strongest Bragg peak is over half a perfect crystal's. Glassy ones have 0.15 to 0.4 of it, and some lie between.", "The hybrid's gaps of these glasses can miss those of real films by about 2 eV either way. Silica's is 9.9 eV against a measured 8.9 (Afanas'ev and Stesmans, 2000)."], "quench_ps": 15.0, "partly_crystallised": false, "density_g_cm3": 4.882, "optical_permittivity_zz": 3.378, "gap_ev": {"r2scan": 2.477, "hse06": 3.67, "dielectric_dependent_pbe0": 4.865, "dielectric_dependent_pbe0_with_vibrations": 4.627}, "cations": {"Ga": {"anions_around": 4.386, "median_bond_angstrom": 1.877}, "Zn": {"anions_around": 4.091, "median_bond_angstrom": 1.992}}, "largest_force_left_ev_angstrom": 0.018, "structure_from_learned_potential": {"lattice_angstrom": [[11.968, 0.0, 0.0], [0.0, 11.968, 0.0], [0.0, 0.0, 11.968]], "sites_fractional": [["Zn", 0.7095, 0.502, 0.4837], ["O", 0.3639, 0.0659, 0.7544], ["Ga", 0.8444, 0.6087, 0.0696], ["Ga", 0.2089, 0.3017, 0.9113], ["O", 0.5062, 0.2317, 0.0851], ["O", 0.695, 0.5916, 0.0912], ["Ga", 0.0763, 0.9048, 0.6945], ["O", 0.0132, 0.6885, 0.4163], ["O", 0.269, 0.767, 0.0226], ["O", 0.8266, 0.9722, 0.5175], ["Ga", 0.0644, 0.4561, 0.0783], ["Zn", 0.3146, 0.1286, 0.3898], ["Ga", 0.0744, 0.2741, 0.3318], ["O", 0.9151, 0.3074, 0.338], ["O", 0.1797, 0.954, 0.868], ["O", 0.3712, 0.0244, 0.99], ["Ga", 0.6485, 0.764, 0.4081], ["Ga", 0.3384, 0.9516, 0.8567], ["O", 0.8486, 0.4406, 0.5435], ["O", 0.3667, 0.3856, 0.2302], ["Zn", 0.4766, 0.4358, 0.351], ["Ga", 0.1609, 0.6591, 0.3999], ["Ga", 0.1251, 0.9396, 0.0146], ["O", 0.7653, 0.2123, 0.5055], ["Zn", 0.0227, 0.7779, 0.2], ["Ga", 0.2319, 0.3742, 0.487], ["Ga", 0.3346, 0.5284, 0.6292], ["O", 0.5082, 0.1491, 0.4254], ["O", 0.2049, 0.5092, 0.3806], ["O", 0.3667, 0.2827, 0.8738], ["Ga", 0.5156, 0.0114, 0.4884], ["Ga", 0.231, 0.4508, 0.2414], ["O", 0.9207, 0.4777, 0.0412], ["O", 0.238, 0.6291, 0.7211], ["Ga", 0.1405, 0.5205, 0.7687], ["O", 0.0701, 0.3084, 0.4906], ["O", 0.3636, 0.998, 0.5059], ["O", 0.6327, 0.7648, 0.5712], ["O", 0.1866, 0.9471, 0.1564], ["Ga", 0.5786, 0.6533, 0.6533], ["O", 0.9478, 0.2062, 0.6175], ["O", 0.6143, 0.915, 0.4263], ["O", 0.7448, 0.1288, 0.0538], ["O", 0.7841, 0.8562, 0.7134], ["O", 0.9713, 0.9975, 0.7896], ["Zn", 0.7078, 0.7591, 0.902], ["Ga", 0.2782, 0.0438, 0.6292], ["Ga", 0.8992, 0.7567, 0.6727], ["O", 0.1337, 0.2252, 0.7952], ["O", 0.5955, 0.3727, 0.4555], ["Ga", 0.1048, 0.2148, 0.6273], ["Ga", 0.8355, 0.1046, 0.592], ["Ga", 0.7947, 0.3605, 0.2534], ["O", 0.5482, 0.4886, 0.2114], ["Ga", 0.6562, 0.2207, 0.128], ["Ga", 0.2687, 0.8081, 0.1679], ["Ga", 0.8704, 0.4886, 0.6883], ["O", 0.7653, 0.0999, 0.7328], ["O", 0.3882, 0.8141, 0.8038], ["Zn", 0.4513, 0.1645, 0.941], ["O", 0.5905, 0.0073, 0.6263], ["Zn", 0.8877, 0.623, 0.3452], ["O", 0.3835, 0.5907, 0.9322], ["O", 0.258, 0.7333, 0.4933], ["O", 0.7794, 0.5045, 0.3068], ["Ga", 0.4039, 0.4428, 0.8738], ["Ga", 0.6524, 0.5936, 0.2525], ["O", 0.2357, 0.4484, 0.8747], ["O", 0.1232, 0.0572, 0.6574], ["O", 0.6225, 0.5032, 0.6405], ["Ga", 0.4678, 0.7133, 0.8918], ["Ga", 0.523, 0.3853, 0.5981], ["O", 0.8517, 0.6872, 0.9363], ["Ga", 0.5534, 0.823, 0.1399], ["Ga", 0.7005, 0.9026, 0.5818], ["O", 0.0981, 0.3716, 0.2087], ["O", 0.5716, 0.9772, 0.1133], ["O", 0.8258, 0.6302, 0.6661], ["O", 0.0036, 0.4569, 0.7617], ["O", 0.2339, 0.2722, 0.3662], ["O", 0.1963, 0.5318, 0.1086], ["O", 0.0611, 0.3231, 0.9884], ["Zn", 0.9201, 0.4002, 0.8983], ["O", 0.2293, 0.8842, 0.6516], ["Ga", 0.0996, 0.2046, 0.0915], ["O", 0.3637, 0.1144, 0.2297], ["Ga", 0.6091, 0.1218, 0.7286], ["Ga", 0.8224, 0.9742, 0.8065], ["O", 0.4264, 0.6574, 0.624], ["Zn", 0.3729, 0.2391, 0.7146], ["Zn", 0.2431, 0.8834, 0.4587], ["O", 0.1851, 0.016, 0.3979], ["O", 0.2483, 0.2444, 0.059], ["Ga", 0.6595, 0.0238, 0.9915], ["O", 0.4241, 0.4369, 0.7203], ["O", 0.5972, 0.6616, 0.8102], ["Ga", 0.902, 0.3064, 0.4978], ["Ga", 0.0989, 0.0043, 0.276], ["O", 0.5761, 0.0896, 0.8747], ["Ga", 0.4178, 0.008, 0.1361], ["Ga", 0.6123, 0.4594, 0.0727], ["Ga", 0.3077, 0.7531, 0.6627], ["O", 0.0173, 0.7774, 0.7742], ["O", 0.5348, 0.2458, 0.6725], ["O", 0.9926, 0.8406, 0.5777], ["O", 0.8055, 0.7565, 0.4111], ["Ga", 0.0004, 0.7292, 0.9181], ["O", 0.0663, 0.0866, 0.9962], ["O", 0.9229, 0.6575, 0.1884], ["Ga", 0.0872, 0.0862, 0.8383], ["O", 0.7487, 0.9184, 0.9268], ["O", 0.1769, 0.7348, 0.2613], ["O", 0.2021, 0.445, 0.6233], ["O", 0.7288, 0.36, 0.107], ["O", 0.6898, 0.245, 0.2788], ["Ga", 0.9292, 0.8445, 0.4357], ["O", 0.0649, 0.1501, 0.2315], ["O", 0.5615, 0.7749, 0.9955], ["O", 0.0989, 0.6089, 0.9172], ["Ga", 0.3703, 0.2512, 0.1602], ["O", 0.7918, 0.4209, 0.8046], ["O", 0.9859, 0.9044, 0.3031], ["Ga", 0.6375, 0.2262, 0.4215], ["O", 0.5527, 0.4376, 0.9331], ["Zn", 0.6506, 0.4894, 0.8124], ["O", 0.629, 0.7497, 0.2461], ["O", 0.2639, 0.2123, 0.5942], ["Ga", 0.2387, 0.6214, 0.9843], ["O", 0.0278, 0.8252, 0.0351], ["O", 0.6127, 0.6093, 0.4072], ["O", 0.3913, 0.4315, 0.5031], ["O", 0.409, 0.8631, 0.1984]]}, "structure_after_r2scan": {"lattice_angstrom": [[11.985, 0.068, -0.201], [0.068, 12.019, 0.16], [-0.201, 0.16, 11.856]], "sites_fractional": [["Zn", 0.7076, 0.5032, 0.4846], ["O", 0.3603, 0.0642, 0.7513], ["Ga", 0.8428, 0.6022, 0.0678], ["Ga", 0.2106, 0.3029, 0.9087], ["O", 0.5049, 0.2287, 0.0856], ["O", 0.6937, 0.5942, 0.0903], ["Ga", 0.0742, 0.9085, 0.6931], ["O", 0.0196, 0.673, 0.4187], ["O", 0.2654, 0.7659, 0.0206], ["O", 0.8161, 0.9876, 0.5404], ["Ga", 0.0688, 0.4715, 0.0607], ["Zn", 0.3046, 0.1213, 0.383], ["Ga", 0.0678, 0.2716, 0.3284], ["O", 0.9132, 0.3103, 0.3374], ["O", 0.1767, 0.9576, 0.8659], ["O", 0.3661, 0.0232, 0.9906], ["Ga", 0.6564, 0.7686, 0.4094], ["Ga", 0.3356, 0.9512, 0.8578], ["O", 0.8538, 0.4488, 0.5395], ["O", 0.372, 0.373, 0.2357], ["Zn", 0.4781, 0.4347, 0.3476], ["Ga", 0.167, 0.6468, 0.3932], ["Ga", 0.1246, 0.9442, 0.014], ["O", 0.7665, 0.2245, 0.5122], ["Zn", 0.0217, 0.7733, 0.1905], ["Ga", 0.237, 0.3641, 0.4873], ["Ga", 0.3384, 0.5357, 0.6185], ["O", 0.5114, 0.1533, 0.4283], ["O", 0.2033, 0.4971, 0.3745], ["O", 0.3668, 0.2839, 0.8721], ["Ga", 0.5153, 0.0137, 0.4883], ["Ga", 0.2315, 0.4316, 0.2401], ["O", 0.917, 0.4704, 0.0441], ["O", 0.2398, 0.6283, 0.7219], ["Ga", 0.1482, 0.5097, 0.746], ["O", 0.0687, 0.3037, 0.4892], ["O", 0.3626, 0.9994, 0.5025], ["O", 0.6451, 0.7653, 0.5737], ["O", 0.188, 0.9439, 0.1582], ["Ga", 0.5822, 0.6555, 0.6521], ["O", 0.9462, 0.2171, 0.6305], ["O", 0.612, 0.917, 0.4277], ["O", 0.7437, 0.1312, 0.0606], ["O", 0.782, 0.855, 0.7316], ["O", 0.9696, 0.0047, 0.7831], ["Zn", 0.7103, 0.7673, 0.896], ["Ga", 0.2757, 0.0409, 0.623], ["Ga", 0.8964, 0.761, 0.6806], ["O", 0.1377, 0.224, 0.7914], ["O", 0.5952, 0.3763, 0.4574], ["Ga", 0.103, 0.2137, 0.6264], ["Ga", 0.8324, 0.117, 0.6094], ["Ga", 0.7917, 0.3638, 0.2516], ["O", 0.5411, 0.5005, 0.2078], ["Ga", 0.6548, 0.2229, 0.1301], ["Ga", 0.269, 0.8031, 0.1676], ["Ga", 0.8724, 0.4934, 0.6864], ["O", 0.7602, 0.1064, 0.7479], ["O", 0.3851, 0.8149, 0.8049], ["Zn", 0.4489, 0.1618, 0.943], ["O", 0.5829, 0.0044, 0.6343], ["Zn", 0.8891, 0.614, 0.3429], ["O", 0.3858, 0.5906, 0.933], ["O", 0.2562, 0.7258, 0.4912], ["O", 0.7746, 0.5047, 0.3073], ["Ga", 0.4034, 0.4444, 0.8703], ["Ga", 0.6497, 0.5991, 0.2529], ["O", 0.2364, 0.4501, 0.8691], ["O", 0.1223, 0.0579, 0.6451], ["O", 0.6229, 0.5049, 0.6408], ["Ga", 0.4716, 0.7108, 0.8905], ["Ga", 0.5231, 0.3873, 0.5998], ["O", 0.8519, 0.6884, 0.9366], ["Ga", 0.5553, 0.8234, 0.1363], ["Ga", 0.6987, 0.9078, 0.5911], ["O", 0.0957, 0.3613, 0.1959], ["O", 0.5703, 0.9773, 0.1164], ["O", 0.8258, 0.6348, 0.6684], ["O", 0.0079, 0.4645, 0.7604], ["O", 0.2287, 0.268, 0.3617], ["O", 0.211, 0.5189, 0.108], ["O", 0.0641, 0.3308, 0.9773], ["Zn", 0.9231, 0.3965, 0.8977], ["O", 0.2253, 0.8823, 0.6451], ["Ga", 0.0986, 0.2166, 0.0931], ["O", 0.3652, 0.1071, 0.2314], ["Ga", 0.6041, 0.1193, 0.7337], ["Ga", 0.824, 0.9773, 0.8163], ["O", 0.4285, 0.6643, 0.6245], ["Zn", 0.3723, 0.2361, 0.7152], ["Zn", 0.2407, 0.8772, 0.4592], ["O", 0.1794, 0.0101, 0.3973], ["O", 0.2489, 0.2439, 0.0588], ["Ga", 0.6614, 0.0247, 0.9989], ["O", 0.4248, 0.4426, 0.7173], ["O", 0.5993, 0.663, 0.8108], ["Ga", 0.9028, 0.3117, 0.4998], ["Ga", 0.0938, 1.0, 0.2712], ["O", 0.5704, 0.0843, 0.8795], ["Ga", 0.4162, 0.0026, 0.1383], ["Ga", 0.6076, 0.4667, 0.0726], ["Ga", 0.3076, 0.7536, 0.669], ["O", 0.0203, 0.7807, 0.7798], ["O", 0.5322, 0.2466, 0.6753], ["O", 0.9854, 0.8413, 0.5786], ["O", 0.8124, 0.7512, 0.4077], ["Ga", 0.9999, 0.7286, 0.9242], ["O", 0.0681, 0.0935, 0.9973], ["O", 0.9276, 0.6495, 0.1862], ["Ga", 0.0832, 0.0911, 0.8403], ["O", 0.7545, 0.9222, 0.9394], ["O", 0.177, 0.725, 0.255], ["O", 0.2044, 0.4538, 0.6103], ["O", 0.7221, 0.3631, 0.1059], ["O", 0.6876, 0.2502, 0.2816], ["Ga", 0.9477, 0.8169, 0.4298], ["O", 0.0598, 0.1472, 0.2295], ["O", 0.5626, 0.7807, 0.991], ["O", 0.0911, 0.6037, 0.9476], ["Ga", 0.3734, 0.2445, 0.1606], ["O", 0.796, 0.4211, 0.8008], ["O", 0.9908, 0.8922, 0.2996], ["Ga", 0.6382, 0.2304, 0.4247], ["O", 0.5531, 0.4386, 0.9306], ["Zn", 0.6543, 0.4881, 0.8141], ["O", 0.6383, 0.7546, 0.2449], ["O", 0.2619, 0.221, 0.5919], ["Ga", 0.2434, 0.6193, 0.9879], ["O", 0.0242, 0.8336, 0.0323], ["O", 0.6131, 0.6157, 0.408], ["O", 0.3915, 0.4331, 0.5004], ["O", 0.4107, 0.8552, 0.1956]]}, "run_times": ["r²SCAN and HSE06 on the channel's crystal in our DFT code (8 atoms): 28 s on 16 vCPUs (AMD EPYC).", "melt, quench and vibrations of the glass with PET-MAD, 6 runs (132 atoms): 1,485 to 2,927 s each on 4 vCPUs (AMD EPYC, Intel Xeon).", "r²SCAN relaxation of the glass in our DFT code, 6 runs (132 atoms): 307 to 552 s each on 16 vCPUs (Intel Xeon).", "levels of the glass in our DFT code, once with HSE06 and twice with dielectric-dependent PBE0, 6 runs (132 atoms): 483 to 1,425 s each on 16 vCPUs (AMD EPYC, Intel Xeon).", "melt and quench of the insulator on the channel with PET-MAD, 10 runs (280 atoms): 836 to 1,885 s each on 16 vCPUs (AMD EPYC, Intel Xeon).", "r²SCAN relaxation of the stack in our DFT code, 10 runs (280 atoms): 402 to 756 s each on 16 vCPUs (Intel Xeon)."]}